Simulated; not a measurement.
{"formula": "Sr2RhPd3Bi4", "space_group": "P-4m2", "property": "Bader charges", "method": {"name": "r²SCAN+rVV10, with Bader's analysis of the density", "program": "our DFT code", "known_error": "In our tests on over 100 crystals, our DFT code's and VASP's mean charges of an element differed by 0.01 e in the median, and by about 0.3 e at most, in perchlorates, where our DFT code's match a calculation with all the electrons."}, "notes": ["Sites are numbered by element in the order of the structure's list, and are given only where an element's atoms differ by 0.05 e or more.", "A Bader charge is not an oxidation state: in a salt it's usually smaller, and in an alloy it also counts how the atoms share the space.", "Our own script averages the atoms' charges, and gives any maximum of the density on a bond between two like atoms of a non-metal or metalloid to those atoms.", "Electrons between the atoms, as in an electride, count as an atom's unless the density has a maximum there.", "The values leave out spin–orbit coupling."], "values": {"mean_charges_e": {"Sr": 1.44, "Rh": -0.67, "Pd": -0.69, "Bi": -0.03}, "charges_of_unlike_sites_e": {"Pd1": -0.6, "Pd2": -0.74}, "mean_basin_volumes_Å3": {"Sr": 20.4, "Rh": 23.6, "Pd": 23.7, "Bi": 28.2}}, "structure": {"cell": {"a": 4.782, "c": 10.872}, "sites": [["Sr", "2g", 0, 0.5, 0.2387], ["Rh", "1a", 0, 0, 0], ["Pd", "1b", 0.5, 0.5, 0], ["Pd", "2g", 0, 0.5, 0.6328], ["Bi", "1c", 0.5, 0.5, 0.5], ["Bi", "1d", 0, 0, 0.5], ["Bi", "2g", 0, 0.5, 0.8795]], "relaxed_in": "r²SCAN+rVV10", "starting_structure": "a calculated one from the Alexandria database"}, "ground_state": {"method": "r²SCAN+rVV10", "program": "our DFT code", "energy_above_hull_meV_per_atom": 28, "magnetic_order": "none"}, "run_times": {"this_property": ["Our DFT code, r²SCAN+rVV10 single point with Bader charges (10 atoms, 384 k-points): 42 s on 4 vCPUs (AMD EPYC)."]}}